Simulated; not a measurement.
{"formula": "Mg14MnVO16", "space_group": "Pmmm", "property": "electric field gradients and quadrupole couplings", "method": {"name": "r²SCAN+U (U = 1.7 eV on Mn and 1 eV on V)", "program": "dft", "known_error": "In our tests on 74 crystals, none a known magnet or with a U, 83 quadrupole couplings lay typically 10% from the measured ones, but small ones can be far off, and in four salts with nearly degenerate d orbitals Fe's Mössbauer splittings were mostly 1.6 to 3 times too large."}, "notes": ["The gradients are for atoms at rest. Vzz is the tensor's principal value of largest size. A coupling is the size of eQVzz/h, for the isotope's tabulated quadrupole moment Q (Stone, IAEA, INDC(NDS)-0833, 2021). A site's number counts its element's sites in the structure's order.", "The gradients are those of the magnetic state, whose order, uneven filling of the orbitals or slight distortion can give a site a gradient or an asymmetry that the structure's symmetry forbids. Where it makes a site's atoms differ, the largest is given. An NQR line leaves out the hyperfine field of that order, which would split it.", "The remaining notes are on the crystal's structure and ground state.", "In our tests on oxides, the gap in r²SCAN with a U missed measured ones by 0.5 eV on average, and was about as often too wide as too narrow.", "r²SCAN+U can choose the wrong magnetic order, or give one to a crystal that really has none."], "caution": "Some of these results are doubtful; see the notes after them.", "structure": {"cell": {"a": 4.233, "b": 8.463, "c": 8.469}, "sites": [["Mg", "1a", 0, 0, 0], ["Mg", "1c", 0, 0, 0.5], ["Mg", "2o", 0.5, 0.2479, 0], ["Mg", "2p", 0.5, 0.2491, 0.5], ["Mg", "2s", 0.5, 0, 0.2502], ["Mg", "2t", 0.5, 0.5, 0.2508], ["Mg", "4u", 0, 0.2485, 0.2504], ["Mn", "1e", 0, 0.5, 0], ["V", "1g", 0, 0.5, 0.5], ["O", "1b", 0.5, 0, 0], ["O", "1d", 0.5, 0, 0.5], ["O", "1f", 0.5, 0.5, 0], ["O", "1h", 0.5, 0.5, 0.5], ["O", "2m", 0, 0.2417, 0], ["O", "2n", 0, 0.2448, 0.5], ["O", "2q", 0, 0, 0.2508], ["O", "2r", 0, 0.5, 0.2517], ["O", "4v", 0.5, 0.2507, 0.25]], "relaxed_in": "r²SCAN+U (U = 1.7 eV on Mn and 1 eV on V)", "starting_structure": "a calculated one from the Materials Project"}, "values": {"sites": {"Mg1": {"Vzz_1e21_V_per_m2": -0.92, "asymmetry": 0.16, "isotope": "25Mg", "quadrupole_coupling_size_MHz": 4.45, "highest_NQR_line_MHz": 1.33}, "Mg2": {"Vzz_1e21_V_per_m2": -0.36, "asymmetry": 0.34, "isotope": "25Mg", "quadrupole_coupling_size_MHz": 1.72, "highest_NQR_line_MHz": 0.506}, "Mg3": {"Vzz_1e21_V_per_m2": 0.0}, "Mg4": {"Vzz_1e21_V_per_m2": -0.015, "asymmetry": 0.46, "isotope": "25Mg", "quadrupole_coupling_size_MHz": 0.073, "highest_NQR_line_MHz": 0.021}, "Mg5": {"Vzz_1e21_V_per_m2": 0.1, "asymmetry": 0.18, "isotope": "25Mg", "quadrupole_coupling_size_MHz": 0.483, "highest_NQR_line_MHz": 0.144}, "Mg6": {"Vzz_1e21_V_per_m2": -0.181, "asymmetry": 0.11, "isotope": "25Mg", "quadrupole_coupling_size_MHz": 0.871, "highest_NQR_line_MHz": 0.261}, "Mg7": {"Vzz_1e21_V_per_m2": 0.044, "asymmetry": 0.09, "isotope": "25Mg", "quadrupole_coupling_size_MHz": 0.213, "highest_NQR_line_MHz": 0.064}, "Mn": {"Vzz_1e21_V_per_m2": 1.77, "asymmetry": 0.67, "isotope": "55Mn", "quadrupole_coupling_size_MHz": 14.2, "highest_NQR_line_MHz": 3.95}, "V": {"Vzz_1e21_V_per_m2": 1.41, "asymmetry": 0.77, "Vzz_axis": "along b (towards a neighbouring O)", "isotope": "51V", "quadrupole_coupling_size_MHz": 1.78, "highest_NQR_line_MHz": 0.357}, "O1": {"Vzz_1e21_V_per_m2": 0.4, "asymmetry": 0.47, "isotope": "17O", "quadrupole_coupling_size_MHz": 0.249, "highest_NQR_line_MHz": 0.072}, "O2": {"Vzz_1e21_V_per_m2": -0.21, "asymmetry": 0.92, "isotope": "17O", "quadrupole_coupling_size_MHz": 0.129, "highest_NQR_line_MHz": 0.034}, "O3": {"Vzz_1e21_V_per_m2": 0.91, "asymmetry": 0.34, "isotope": "17O", "quadrupole_coupling_size_MHz": 0.563, "highest_NQR_line_MHz": 0.165}, "O4": {"Vzz_1e21_V_per_m2": 1.68, "asymmetry": 0.18, "isotope": "17O", "quadrupole_coupling_size_MHz": 1.04, "highest_NQR_line_MHz": 0.31}, "O5": {"Vzz_1e21_V_per_m2": 0.138, "asymmetry": 0.45, "isotope": "17O", "quadrupole_coupling_size_MHz": 0.086, "highest_NQR_line_MHz": 0.025}, "O6": {"Vzz_1e21_V_per_m2": 0.86, "asymmetry": 0.05, "isotope": "17O", "quadrupole_coupling_size_MHz": 0.532, "highest_NQR_line_MHz": 0.16}, "O7": {"Vzz_1e21_V_per_m2": 0.29, "asymmetry": 0.67, "isotope": "17O", "quadrupole_coupling_size_MHz": 0.179, "highest_NQR_line_MHz": 0.05}, "O8": {"Vzz_1e21_V_per_m2": 1.17, "asymmetry": 0.27, "isotope": "17O", "quadrupole_coupling_size_MHz": 0.723, "highest_NQR_line_MHz": 0.214}, "O9": {"Vzz_1e21_V_per_m2": 0.007, "asymmetry": 0.06, "isotope": "17O", "quadrupole_coupling_size_MHz": 0.0046, "highest_NQR_line_MHz": 0.0014}}}, "ground_state": {"method": "r²SCAN+U", "program": "dft", "energy_above_hull_meV_per_atom": 21, "magnetic_order": "antiferromagnetic"}, "notes_on_the_results": {"notes": ["By Löwdin's projections, V's d orbitals hold 3.72 electrons, and dxy + dx²−y² − (dxz + dyz)/2 − dz² is +0.02, with z along the axis of Vzz. These counts move charge from anions to cations, so they compare only between sites with like neighbours, and to about 0.03 electron. A positive imbalance makes Vzz more positive, but uneven p orbitals, which aren't counted, often outweigh it.", "At Mg3, Vzz is under 0.005 in size, and is counted as zero.", "Where the asymmetry is near 1, Vzz's sign and axis say little.", "The remaining notes are on the crystal's structure and ground state.", "The lowest calculated mixture of competing phases rests on the fitted energy of Mn, with which that metal's compounds are usually off by 0.1 eV for each of its atoms, and seldom by over 0.3. Alloys and other metal-rich compounds of Mn are left out in r²SCAN+U, and one of them might lower the mixture."]}, "run_times": {"this_property": ["r²SCAN+U single point with electric field gradients (64 atoms, 96 k-points, spin-polarised): 50 s on 16 vCPUs (AMD EPYC).", "r²SCAN+U single point (64 atoms, 96 k-points, spin-polarised): 2.3 min on 16 vCPUs (Intel Xeon).", "Together these used 50 vCPU-minutes."]}}